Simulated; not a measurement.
{"formula": "Be2Ge2AsP3", "space_group": "C2", "property": "effective masses", "method": {"name": "r²SCAN without spin–orbit coupling or phonons, as the bare bands' conductivity masses, averaged over each edge's carriers at 300 K", "program": "The DFT code and BoltzTraP2 26.3.1", "known_error": "In our tests against HSE06 with spin–orbit coupling, r²SCAN's mean masses were 8% off for the electrons of 12 semiconductors and 13% off for the holes of nine, which were mostly too light."}, "notes": ["A carrier's mass is the harmonic mean over directions.", "The distance to the next band is the least at one k-point, among the states within 0.1 eV of the edge.", "Coordinates of k are in the reciprocal axes of the conventional cell."], "values": {"electron_mass_mₑ": 0.42, "electron_masses_by_direction_mₑ": {"at 9° from c": 0.31, "along b": 0.36, "at 9° from the normal to the bc plane": 0.92}, "electron_density_of_states_mass_mₑ": 0.61, "effective_density_of_conduction_states_at_300_K_per_cm3": 1.2e+19, "conduction_bottom_at": "near k = (0.89, 0, 0)", "distance_to_the_next_conduction_band_eV": 0.03, "hole_mass_mₑ": 0.36, "hole_masses_by_direction_mₑ": {"at 20° from a": 0.22, "along b": 0.37, "at 20° from the normal to the ab plane": 0.89}, "hole_density_of_states_mass_mₑ": 0.64, "effective_density_of_valence_states_at_300_K_per_cm3": 1.3e+19, "valence_top_at": "Γ", "distance_to_the_next_valence_band_eV": 0.02}, "structure": {"cell": {"a": 11.728, "b": 5.24, "c": 5.245, "beta": 116.52}, "sites": [["Be", "4c", 0.1283, 0, 0.87], ["Ge", "4c", 0.1265, 0.5129, 0.3815], ["As", "2a", 0, 0.2268, 0], ["P", "2b", 0, 0.7833, 0.5], ["P", "4c", 0.25, 0.2571, 0.7737]], "relaxed_in": "r²SCAN", "starting_structure": "a calculated one from the Open Quantum Materials Database"}, "ground_state": {"method": "r²SCAN", "program": "dft", "energy_above_hull_meV_per_atom": 4, "magnetic_order": "none"}, "notes_on_the_results": {"notes": ["The remaining notes are on the crystal's structure and ground state.", "At its size, the gap in r²SCAN is typically 20 to 40% too narrow, by our tests, and can be under half the real one."]}, "run_times": {"this_property": ["r²SCAN single point with band energies, 2 runs (8 atoms, 72 k-points): 6 s (bands at 1 k-point) and 11 s (bands at 102 k-points) on 4 vCPUs (AMD EPYC).", "r²SCAN single point with band energies, 4 runs (8 atoms, 72 k-points): from 7 s (bands at 290 k-points) to 12 s (bands at 320 k-points) on 16 vCPUs (AMD EPYC), summing to 35 s.", "BoltzTraP2, band interpolation and Boltzmann transport (8 atoms, 6 bands, 605 irreducible k-points): 8 s on 4 vCPUs (AMD EPYC).", "Together these used 11 vCPU-minutes."]}}